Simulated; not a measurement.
{"formula": "AcOsAl4Si2", "space_group": "P4/mmm", "property": "optical response and colour of a metal", "method": {"name": "r²SCAN", "program": "dft", "known_error": "In our tests on 21 metals, its reflectance near 633 nm missed the measured one by 4 percentage points in the median, but by 19 to 28 in copper, TiN and AuAl₂, and in an earlier test by 38 in VN."}, "notes": ["The spectrum is that of independent particles, without local fields or spin–orbit coupling. The free electrons' damping isn't calculated, but taken as 0.1 eV. The transitions between bands are smeared by 0.1 eV, and their lifetimes, which would smooth peaks and dips, are left out.", "A reflectance is a flat surface's at normal incidence, and the colour is that of its mirror reflection in daylight. They and ε are means over polarisations. The film is free-standing and has that mean ε, and the sunlight is AM1.5G. The sphere is far smaller than the wavelength, and a value for a range is a mean over photon energy. The dip is the lowest clear local minimum from 390 to 750 nm, and its place is only rough.", "The lowest plasmon is taken as the first energy at which ε₁ rises through zero with an ε₂ under 2, or under 5 if that zero is sharp. The strongest peak of energy loss can lie far higher. Over 8 eV ε₁ often grazes zero, so the plasmon can be many eV wide, and another zero could have counted. Its energy hasn't been tested against measurement."], "values": {"unscreened_plasma_energy_of_free_electrons_eV": 3.67, "least_unscreened_plasma_energy_over_polarisations_eV": 2.93, "polarisation_of_plasmon_and_onset": "across c", "lowest_plasmon_eV": 15.17, "interband_onset_eV": null, "reflectance_percent": {"450 nm": 51, "550 nm": 49, "633 nm": 48, "650 nm": 48}, "permittivity_at_633_nm": {"ε1": 6.6, "ε2": 18}, "dip_in_reflectance": {"wavelength_nm": 500, "reflectance_percent": 48}, "interband_ε2": {"0.5 eV": 53, "0.75 eV": 41, "1 eV": 36, "1.25 eV": 27, "1.5 eV": 22, "2 eV": 18, "3 eV": 19, "5 eV": 9.4}, "colour_CIELAB": {"L*": 76, "a*": 1, "b*": -1, "C*": 1}, "sunlight_absorbed_by_an_opaque_piece_percent": 45, "daylight_through_a_10_nm_film_percent": 23, "width_of_hyperbolic_range_eV": 0.0, "absorption_of_a_small_sphere_in_water_um2_per_um3": {"400 to 700 nm": 12, "700 to 1350 nm": 5.6}, "mean_interband_ε2_from_800_to_2500_nm": 34}, "structure": {"cell": {"a": 4.28, "c": 8.295}, "sites": [["Ac", "1a", 0, 0, 0], ["Os", "1b", 0, 0, 0.5], ["Al", "4i", 0, 0.5, 0.3384], ["Si", "2h", 0.5, 0.5, 0.1433]], "relaxed_in": "r²SCAN", "starting_structure": "a guess, made by putting other elements into another crystal's structure, and relaxing or resizing it with learned potentials"}, "ground_state": {"method": "r²SCAN", "program": "dft", "energy_above_hull_meV_per_atom": 6, "magnetic_order": "none"}, "notes_on_the_results": {"notes": ["The free electrons' plasma energy is 3.67 eV (4.0 across c and 2.9 along c). The plasmon is given for light polarised across c, where the crystal conducts best. That polarisation's ε₁ first rises through zero at 1.79 eV, but with an ε₂ of 16 that is too damped to count as a plasmon. The lowest zero that is sharp, or has little loss, is the plasmon at 15.17 eV.", "For light polarised across c, the ε₂ of the transitions between bands is already over 1 at 0.3 eV, the lowest energy that is looked at, so no onset is given. A clear window, in which it stays under 1 just above the plasmon, is looked for only where the plasmon lies under 5 eV.", "At 633 nm, depending on the polarisation, it reflects 47% across c and 51% along c, a contrast of 4 points.", "The absorption of a small sphere of it in water has no strong, clear peak between 0.5 and 5 eV, but rises to 56 μm² per μm³ by 5 eV. The sphere's plasmon needs ε₁ near −3.5 and a small ε₂.", "From 0.57 eV to 1.78 eV, ε₁ is negative for one polarisation and positive for another, and that is the widest of several such stretches. But to count as hyperbolic it has to be larger in size than ε₂ in both, and no such range is 0.05 eV wide. Within that stretch it comes nearest at 1.08 eV, where ε is −11 + 33i across c and 13 + 34i along c."]}, "run_times": {"this_property": ["r²SCAN single point with independent-particle optics (8 atoms, 384 k-points, 62 empty bands, k·p interpolation between the k-points): 3.1 min on 4 vCPUs (AMD EPYC)."]}}